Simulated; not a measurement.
{"formula": "LaWB4", "space_group": "Pbam", "property": "spin–orbit splittings at the band edges", "method": {"name": "r²SCAN with spin–orbit coupling", "program": "dft", "known_error": "In our tests on 11 semiconductors with no atom heavier than tellurium, r²SCAN's split-off energies were typically 5% under the measured ones (in Carrier and Wei, arXiv:cond-mat/0403409), while its gaps are usually too narrow, and its spin splittings have had only one test against measurement (Sakano et al., arXiv:1205.3005)."}, "notes": ["The bands, and so the gap, were made self-consistent with spin–orbit coupling, with no atom moved.", "The crystal has an inversion, which with time reversal keeps every level twofold, so no band's spins are split.", "Coordinates of k are in the reciprocal axes of the conventional cell.", "The remaining notes are on the crystal's structure and ground state.", "In an intermetallic compound, boride, carbide or silicide of a transition metal, the gap in r²SCAN can be too wide as well as too narrow."], "values": {"r²SCAN_gap_without_the_coupling_eV": 0.33, "r²SCAN_gap_with_the_coupling_eV": 0.33, "valence_top_at": "near k = (0.46, 0.17, 0)", "conduction_bottom_at": "near k = (0.42, 0, 0.1)", "valence_spin_splitting_meV": 0, "valence_spin_splitting_coefficient_α_eV_Å": 0, "conduction_spin_splitting_meV": 0, "conduction_spin_splitting_coefficient_α_eV_Å": 0}, "structure": {"cell": {"a": 6.187, "b": 11.986, "c": 3.75}, "sites": [["La", "4g", 0.1238, 0.1507, 0], ["W", "4g", 0.1256, 0.4182, 0], ["B", "4h", 0.0238, 0.6878, 0.5], ["B", "4h", 0.1109, 0.5452, 0.5], ["B", "4h", 0.1418, 0.9674, 0.5], ["B", "4h", 0.224, 0.8182, 0.5]], "relaxed_in": "r²SCAN", "starting_structure": "a calculated one from the Alexandria database"}, "ground_state": {"method": "r²SCAN", "program": "dft", "energy_above_hull_meV_per_atom": 34, "magnetic_order": "none"}, "notes_on_the_results": {"notes": ["Without the coupling, neither edge is a threefold level that lies clear of the other bands, so no split-off energy is given."]}, "run_times": {"this_property": ["r²SCAN+SOC single point with band energies (24 atoms, 60 k-points, with a search for the band edges over many further k-points): 22 s on 16 vCPUs (AMD EPYC)."]}}